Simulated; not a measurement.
{"formula": "Nb2Rh3Zn", "space_group": "P4/mmm", "property": "optical response and colour of a metal", "method": {"name": "r²SCAN", "program": "dft", "known_error": "In our tests on 21 metals, its reflectance near 633 nm missed the measured one by 4 percentage points in the median, but by 19 to 28 in copper, TiN and AuAl₂, and in an earlier test by 38 in VN."}, "notes": ["The spectrum is that of independent particles, without local fields or spin–orbit coupling. The free electrons' damping isn't calculated, but taken as 0.1 eV. The transitions between bands are smeared by 0.1 eV, and their lifetimes, which would smooth peaks and dips, are left out.", "A reflectance is a flat surface's at normal incidence, and the colour is that of its mirror reflection in daylight. They and ε are means over polarisations. The film is free-standing and has that mean ε, and the sunlight is AM1.5G. The sphere is far smaller than the wavelength, and a value for a range is a mean over photon energy.", "The lowest plasmon is taken as the first energy at which ε₁ rises through zero with an ε₂ under 2, or under 5 if that zero is sharp. The strongest peak of energy loss can lie far higher. Over 8 eV ε₁ often grazes zero, so the plasmon can be many eV wide, and another zero could have counted. Its energy hasn't been tested against measurement."], "values": {"unscreened_plasma_energy_of_free_electrons_eV": 6.25, "least_unscreened_plasma_energy_over_polarisations_eV": 5.66, "polarisation_of_plasmon_and_onset": "across c", "lowest_plasmon_eV": 12.57, "interband_onset_eV": null, "reflectance_percent": {"450 nm": 56, "550 nm": 61, "633 nm": 61, "650 nm": 62}, "permittivity_at_633_nm": {"ε1": -1.4, "ε2": 31}, "interband_ε2": {"0.5 eV": 58, "0.75 eV": 37, "1 eV": 31, "1.25 eV": 21, "1.5 eV": 22, "2 eV": 30, "3 eV": 19, "5 eV": 13}, "plasmonic_quality_−ε1/ε2_at_633_nm": 0.05, "colour_CIELAB": {"L*": 82, "a*": -1, "b*": 4, "C*": 4}, "sunlight_absorbed_by_an_opaque_piece_percent": 36, "daylight_through_a_10_nm_film_percent": 16, "width_of_hyperbolic_range_eV": 0.0, "absorption_of_a_small_sphere_in_water_um2_per_um3": {"400 to 700 nm": 12, "700 to 1350 nm": 4.8}, "mean_interband_ε2_from_800_to_2500_nm": 31}, "structure": {"cell": {"a": 2.903, "c": 10.613}, "sites": [["Nb", "2g", 0, 0, 0.1789], ["Rh", "1c", 0.5, 0.5, 0], ["Rh", "2h", 0.5, 0.5, 0.3481], ["Zn", "1b", 0, 0, 0.5]], "relaxed_in": "r²SCAN", "starting_structure": "a calculated one from the Alexandria database"}, "ground_state": {"method": "r²SCAN", "program": "dft", "energy_above_hull_meV_per_atom": 69, "magnetic_order": "none"}, "notes_on_the_results": {"notes": ["The free electrons' plasma energy is 6.25 eV (6.5 across c and 5.7 along c). The plasmon is given for light polarised across c, where the crystal conducts best. That polarisation's ε₁ first rises through zero at 1.42 eV, but with an ε₂ of 22 that is too damped to count as a plasmon. The lowest zero that is sharp, or has little loss, is the plasmon at 12.57 eV.", "Up to 8 eV, the mean ε₂ of the transitions between bands has a local peak of 32 at 1.8 eV. For light polarised across c, the ε₂ of the transitions between bands is already over 1 at 0.3 eV, the lowest energy that is looked at, so no onset is given. A clear window, in which it stays under 1 just above the plasmon, is looked for only where the plasmon lies under 5 eV.", "At 633 nm, by axis, ε is 0.27 + 33i across c and −4.8 + 28i along c.", "Between 0.5 and 5 eV, a small sphere of it in water absorbs with its most prominent peak at 1.43 eV, where its cross-section for each volume is 6.9 μm² per μm³ and ε is −4.2 + 21i for the polarisation that absorbs most. By 5 eV that cross-section has risen further, to 42. The sphere's plasmon needs ε₁ near −3.5 and a small ε₂.", "From 2.82 eV to 3.65 eV, ε₁ is negative for one polarisation and positive for another, and that is the widest of several such stretches. But to count as hyperbolic it has to be larger in size than ε₂ in both, and no such range is 0.05 eV wide. Within that stretch it comes nearest at 3.12 eV, where ε is −4.9 + 20i across c and 2.6 + 16i along c."]}, "run_times": {"this_property": ["r²SCAN single point with independent-particle optics (6 atoms, 676 k-points, 338-point k-mesh for the optics, 100 bands, k·p interpolation between the k-points): 83 s on 4 vCPUs (Intel Xeon)."]}}